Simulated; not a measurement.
{"formula": "Ga0.633Ru0.367Sb", "space_group": "F-43m", "property": "random alloy", "of": {"alloy": "Ga1-xRuxSb", "x": 0.367}, "method": {"name": "r²SCAN+rVV10 on a special quasirandom cell of 60 atoms, at 0 K and without the entropy of mixing", "program": "The DFT code, and icet 4.0 for the arrangement", "known_error": "We have no test on such alloys, and in our tests on eight alloys of two metals, the mixing energy missed the measured or fitted one by 17 meV per atom on average, and by 48 in Cu–Au."}, "notes": ["Ga and Ru differ by an odd number of valence electrons. The cell has no spin and no defect to compensate that, where a real alloy may trap or compensate its carriers.", "The distances are means over each shared site's 4 nearest atoms in the structure that is given, and leave out any bond that the cell has formed since."], "caution": "Some of these results are doubtful; see the notes after them.", "values": {"mixing_energy_meV_per_atom": -38.8, "interaction_parameter_eV_per_shared_site": -0.334, "formation_energy_eV_per_atom": 0.018, "density_g_per_cm3": 6.99, "volume_Å3_per_atom": 24.1, "volume_above_vegards_law_percent": -9.3, "mean_lengths_of_the_given_structures_bonds_Å": {"Ga–Sb": 2.93, "Ru–Sb": 2.64}}, "structure": {"cell": {"a": 5.813}, "sites": [[{"Ga": 0.633, "Ru": 0.367}, "4a", 0, 0, 0], ["Sb", "4c", 0.25, 0.25, 0.25]], "relaxed_in": "r²SCAN+rVV10", "starting_structure": "one between the relaxed GaSb and RuSb, both begun in the structure of GaSb, which is a calculated one from the Materials Project"}, "ground_state": {"method": "r²SCAN+rVV10", "program": "dft", "energy_above_hull_meV_per_atom": 296}, "notes_on_the_results": {"notes": ["The cell didn't keep the structure that is given, since its atoms moved up to 2.6 Å from their sites and it was strained by 10%, so its values are those of a distorted form.", "The cell has no gap in r²SCAN+rVV10, so HSE06 wasn't run.", "By a learned potential, RuSb would distort in this structure and gain 398 meV per atom. Its energy and volume leave that out, while the alloy's cell was free to distort, so the mixing energy may be too low, and the departure from Vegard's law may be the distortion's.", "Among measured and predicted phases the hull is of GaSb (F-43m), RuSb2 (Pnnm) and RuGa2 (Fddd), and lies 335 meV per atom below the end members in this structure, from which the mixing energy is taken.", "The mixing energy takes the end members on their usual meshes, and would be −37.8 meV per atom with them on the cell's own k-points. In our tests on small cells of metals, the k-points left errors of up to 4 meV per atom in the mixing energy.", "Neither end member was found to have moments, and the cell was calculated without spin. Another cell, which was started with parallel spins on Ru, gave a mixing energy of −38.8 meV per atom, at x = 0.367.", "The structure is the supercell's average, in GaSb's symmetry, and the atoms lie up to 2.62 Å from its sites. A learned potential took the relaxation's first steps, and DFT finished it.", "The formation energy is relative to α-Ga, hcp Ru and rhombohedral Sb."]}, "run_times": {"this_property": ["r²SCAN+rVV10 single point, 3 runs (2 atoms): from 3 s (6×6×6 k-mesh, spin-polarised) to 5 s (9×9×9 k-mesh) on 4 vCPUs, summing to 11 s.", "r²SCAN+rVV10 relaxation (2 atoms, 7×7×7 k-mesh, 4 steps): 5 s on 4 vCPUs (Intel Xeon 6975P-C).", "r²SCAN+rVV10 single point with band energies, 2 runs (2 atoms, 7×7×7 k-mesh): 3 s (bands at 9 k-points) and 4 s (bands at 83 k-points) on 4 vCPUs.", "r²SCAN+rVV10+SOC single point with band energies, 2 runs (2 atoms, 6×6×6 k-mesh): 4 s (with a search for the band edges over many further k-points) and 5 s (bands at 8 k-points) on 4 vCPUs.", "The learned potential PET-MAD, first guess at the structure, which DFT may not use (2 atoms): 12 s on 4 vCPUs (AMD EPYC).", "r²SCAN+rVV10 single point, 9 runs: from 3 s (2 atoms, 6×6×6 k-mesh, spin-polarised) to 23 s (2 atoms, 2,160 k-points) on 4 vCPUs (AMD EPYC), summing to 58 s.", "r²SCAN+rVV10 single point, 3 runs: from 5 s (2 atoms, 2,160 k-points) to 5.7 min (60 atoms, 72 k-points) on 16 vCPUs, summing to 7.8 min.", "r²SCAN+rVV10 relaxation, 5 runs (2 atoms): from 4 s (9×9×9 k-mesh, 2 steps) to 8 s (8×8×8 k-mesh, spin-polarised, 6 steps) on 4 vCPUs (AMD EPYC), summing to 33 s.", "r²SCAN+rVV10 relaxation, 3 runs (60 atoms, 36 k-points): from 7.0 min to 12 min (both of those: spin-polarised, 4 steps) on 16 vCPUs (Intel Xeon), summing to 29 min.", "r²SCAN+rVV10 single point with band energies (2 atoms, 1,024 k-points, bands at 145 k-points): 4 s on 4 vCPUs (AMD EPYC).", "The learned potential PET-OMat, relaxations of the shaken end members, with the choice of their supercell (60 atoms): 87 s on 4 vCPUs (Intel Xeon).", "icet and the learned potential PET-OMat, search for a special quasirandom structure, and its relaxation to start DFT from (60 atoms): 84 s on 4 vCPUs (Intel Xeon).", "r²SCAN+rVV10 relaxation, unconverged, 8 runs (60 atoms, 36 k-points, 6 steps): from 3.4 min to 22 min (spin-polarised) on 16 vCPUs, summing to 79 min.", "Together these used 31 vCPU-hours.", "Of these, the runs added for a random alloy's supercell (methods run: r²SCAN+rVV10, a learned potential) used 31 vCPU-hours.", "A calculation may also rest on runs that weren't added for it.", "Its runs, timed or not, include those on its pure end members."]}}